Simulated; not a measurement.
{"pair": "Be–Sc", "atomic_numbers": [4, 21], "series": ["Short-range repulsion between Be and another atom", "Short-range repulsion between Sc and another atom"], "about": "The energy of two neutral atoms as they're pushed together, over that of the separate atoms in the same method. It sets how an ion scatters and slows in plasma etching, sputtering and implantation. Each value is that of the lowest electronic state found with the nuclei at rest. A real collision can be too fast to stay in that state, and can eject electrons, and in a solid the neighbours change the last few eV.", "method": "All-electron calculations in PySCF, spin-unrestricted, with scalar relativity (spin-free X2C), Gaussian nuclei, density fitting and no spin–orbit coupling. The basis is Dyall's uncontracted all-electron triple-zeta one, to which we added even-tempered diffuse functions, and d and f functions in its gaps. It has no counterpoise correction. Of the functionals, r²SCAN is the main one, and only ωB97M-V has a term for dispersion.", "search": "At each distance r²SCAN searched the spins and the numbers of filled σ, π, δ and φ orbitals, in the like double-zeta basis, with real orbitals and the symmetry C2v. It moved one electron at a time, tried the neighbouring distances' configurations and orbitals, and tried opposite spins on the two atoms. The other methods ranked up to twelve of its configurations within 2 eV of its lowest, in that basis. Its own lowest few and each of theirs were then run in the triple-zeta basis, where each method gives its lowest. They all start from r²SCAN's orbitals, so they can miss a state that it puts higher or lacks, as where Hartree–Fock would part the two spins further, or slide into another of the same symmetry. No solution's stability was tested, so one may be a saddle point, and too high. For each free atom, up to eight within 2 eV were run in every method. A d-block atom was also run from every high-spin filling of its s and d orbitals, and of their hybrids. Under about 100 eV, Hartree–Fock then made a like search of its own for the pair, and gives the lower of its two results. MP2 and CCSD(T) weren't run on that search's states.", "correlated_methods": "CCSD(T) is unrestricted MP2 in the triple-zeta basis, plus the difference between CCSD(T) and MP2 in the double-zeta one, without its highest empty orbitals. For the pair it's the lowest over the configurations that are lowest in r²SCAN, ωB97M-V or MP2. A run with an amplitude over 0.6 has broken down, and isn't counted, for the pair or for an atom. CCSD(T) also needs the same Hartree–Fock determinant in both bases. So under 100 eV it isn't given where a jump in the difference between their MP2 correlation energies suggests otherwise, as at about 0.2% of points. MP2 and CCSD(T) correlate all 25 electrons.", "formulas": "ZBL, Kr–C and Molière aren't calculations of this pair. They're the general screened Coulomb formulas that simulators of sputtering and implantation use, with the last two on Firsov's screening length, as in SDTrimSP's manual (Mutzke et al., report IPP 2019-02).", "numerical_checks": "A sample of 89 pairs was searched again, about twice as widely. Atoms with open d shells are the hardest to search, and there is one such atom in 39 of those pairs, and two in 14. Of the sample's 1845 distances, the second search was over 0.05 eV lower at 5 (at worst by 0.08 eV, for Mg–La at 2.2 Å, or 4% of its energy of 2.11 eV), and the first at 4 (at worst by 0.12 eV, for Br–Zr at 2 Å, or 7.1% of its energy of -1.67 eV). At 24 test geometries of 12 pairs, a much finer grid, exact integrals on the same density, and dropping fewer nearly dependent functions each moved r²SCAN's repulsion by at most 0.004 eV, and at most 0.7%.", "lab_check": "This sort of pair hasn't been checked against measurements, which we have only for pairs of noble gases. Pairs of noble gases missed our check against 26 curves of 14 pairs, which were fitted to the scattering of fast beams between 1954 and 1974, and mostly come from one review (Leonas, Sov. Phys. Usp. 15, 266 (1973)). At the middles of those curves, from 0.4 to 78 eV, r²SCAN's closest approach is off by a mean 5.4% (the mark was 5%, the signed mean is +3.7% and the worst 13%), CCSD(T)'s by 5.4% and the ZBL formula's by 9.7%. In its changes between pairs, of a mean 0.61 Å, r²SCAN is off by 21% (the mark was a third), with the right sign in 219 of the 222 over 0.1 Å.", "doubts": ["Some of these results are doubtful; see the notes after them."], "free_atoms_in_r²SCAN": {"Be": {"spin": 0, "highest_filled_level_eV": -5.75}, "Sc": {"spin": 1, "highest_filled_level_eV": -3.69}}, "energies_eV": [{"distance_Å": 0.07, "r²SCAN": 10722.8, "LDA": 10719.0, "PBE0": 10723.1, "ωB97M-V": 10725.8, "Hartree–Fock": 10730.2, "MP2": 10724.4, "CCSD(T)": 10725.8, "ZBL": 10475.6, "Kr–C": 10830.1, "Molière": 10303.9}, {"distance_Å": 0.1, "r²SCAN": 6350.8, "LDA": 6346.5, "PBE0": 6350.9, "ωB97M-V": 6353.1, "Hartree–Fock": 6357.4, "MP2": 6351.8, "CCSD(T)": 6353.2, "ZBL": 6162.8, "Kr–C": 6393.4, "Molière": 6100.0}, {"distance_Å": 0.125, "r²SCAN": 4479.0, "LDA": 4473.0, "PBE0": 4478.3, "ωB97M-V": 4480.0, "Hartree–Fock": 4486.4, "MP2": 4478.9, "CCSD(T)": 4480.3, "ZBL": 4312.1, "Kr–C": 4486.0, "Molière": 4288.9}, {"distance_Å": 0.15, "r²SCAN": 3326.0, "LDA": 3319.8, "PBE0": 3325.4, "ωB97M-V": 3327.1, "Hartree–Fock": 3333.6, "MP2": 3326.4, "CCSD(T)": 3327.8, "ZBL": 3165.9, "Kr–C": 3306.2, "Molière": 3165.5}, {"distance_Å": 0.2, "r²SCAN": 2011.0, "LDA": 2005.0, "PBE0": 2010.8, "ωB97M-V": 2012.4, "Hartree–Fock": 2018.7, "MP2": 2012.3, "CCSD(T)": 2013.5, "ZBL": 1872.6, "Kr–C": 1978.4, "Molière": 1900.3}, {"distance_Å": 0.25, "r²SCAN": 1294.2, "LDA": 1289.1, "PBE0": 1294.1, "ωB97M-V": 1295.4, "Hartree–Fock": 1300.7, "MP2": 1295.2, "CCSD(T)": 1296.3, "ZBL": 1200.2, "Kr–C": 1288.2, "Molière": 1245.8}, {"distance_Å": 0.3, "r²SCAN": 864.5, "LDA": 860.1, "PBE0": 864.5, "ωB97M-V": 865.5, "Hartree–Fock": 870.0, "MP2": 865.2, "CCSD(T)": 866.1, "ZBL": 811.1, "Kr–C": 886.3, "Molière": 867.9}, {"distance_Å": 0.35, "r²SCAN": 597.5, "LDA": 593.6, "PBE0": 597.6, "ωB97M-V": 598.4, "Hartree–Fock": 602.5, "MP2": 598.0, "CCSD(T)": 598.9, "ZBL": 569.8, "Kr–C": 633.7, "Molière": 632.1}, {"distance_Å": 0.4, "r²SCAN": 427.6, "LDA": 423.9, "PBE0": 427.7, "ωB97M-V": 428.4, "Hartree–Fock": 432.3, "MP2": 428.1, "CCSD(T)": 428.9, "ZBL": 412.5, "Kr–C": 466.3, "Molière": 476.0}, {"distance_Å": 0.45, "r²SCAN": 316.7, "LDA": 313.1, "PBE0": 316.8, "ωB97M-V": 317.5, "Hartree–Fock": 321.3, "MP2": 317.2, "CCSD(T)": 318.1, "ZBL": 305.9, "Kr–C": 350.9, "Molière": 367.7}, {"distance_Å": 0.5, "r²SCAN": 242.1, "LDA": 238.7, "PBE0": 242.2, "ωB97M-V": 243.0, "Hartree–Fock": 246.7, "MP2": 242.8, "CCSD(T)": 243.6, "ZBL": 231.5, "Kr–C": 268.9, "Molière": 289.8}, {"distance_Å": 0.6, "r²SCAN": 150.7, "LDA": 147.8, "PBE0": 150.7, "ωB97M-V": 151.4, "Hartree–Fock": 154.6, "MP2": 151.5, "CCSD(T)": 152.1, "ZBL": 139.1, "Kr–C": 164.8, "Molière": 188.0}, {"distance_Å": 0.7, "r²SCAN": 95.44, "LDA": 92.93, "PBE0": 95.52, "ωB97M-V": 96.09, "Hartree–Fock": 99.31, "MP2": 96.38, "CCSD(T)": 96.95, "ZBL": 87.91, "Kr–C": 105.7, "Molière": 127.0}, {"distance_Å": 0.8, "r²SCAN": 59.65, "LDA": 57.47, "PBE0": 59.72, "ωB97M-V": 60.22, "Hartree–Fock": 63.18, "MP2": 60.53, "CCSD(T)": 61.06, "ZBL": 57.69, "Kr–C": 70.22, "Molière": 88.16}, {"distance_Å": 0.9, "r²SCAN": 36.98, "LDA": 35.1, "PBE0": 37.08, "ωB97M-V": 37.52, "Hartree–Fock": 40.22, "MP2": 37.84, "CCSD(T)": 38.32, "ZBL": 38.99, "Kr–C": 48.0, "Molière": 62.36}, {"distance_Å": 1.0, "r²SCAN": 23.13, "LDA": 21.5, "PBE0": 23.28, "ωB97M-V": 23.69, "Hartree–Fock": 26.18, "MP2": 23.99, "CCSD(T)": 24.42, "ZBL": 26.97, "Kr–C": 33.58, "Molière": 44.74}, {"distance_Å": 1.1, "r²SCAN": 14.84, "LDA": 13.41, "PBE0": 15.04, "ωB97M-V": 15.43, "Hartree–Fock": 17.76, "MP2": 15.74, "CCSD(T)": 16.1, "ZBL": 19.01, "Kr–C": 23.94, "Molière": 32.45}, {"distance_Å": 1.2, "r²SCAN": 9.905, "LDA": 8.664, "PBE0": 10.14, "ωB97M-V": 10.53, "Hartree–Fock": 12.67, "MP2": 11.03, "CCSD(T)": 11.18, "ZBL": 13.62, "Kr–C": 17.34, "Molière": 23.75}, {"distance_Å": 1.3, "r²SCAN": 6.911, "LDA": 5.856, "PBE0": 7.183, "ωB97M-V": 7.587, "Hartree–Fock": 9.498, "MP2": 8.279, "CCSD(T)": 8.187, "ZBL": 9.895, "Kr–C": 12.72, "Molière": 17.5}, {"distance_Å": 1.4, "r²SCAN": 4.973, "LDA": 4.095, "PBE0": 5.289, "ωB97M-V": 5.727, "Hartree–Fock": 7.38, "MP2": 5.996, "ZBL": 7.277, "Kr–C": 9.431, "Molière": 12.98}, {"distance_Å": 1.5, "r²SCAN": 3.596, "LDA": 2.838, "PBE0": 3.953, "ωB97M-V": 4.442, "Hartree–Fock": 5.494, "MP2": 4.696, "CCSD(T)": 4.772, "ZBL": 5.413, "Kr–C": 7.055, "Molière": 9.671}, {"distance_Å": 1.6, "r²SCAN": 2.549, "LDA": 1.873, "PBE0": 2.879, "ωB97M-V": 3.402, "Hartree–Fock": 4.156, "MP2": 3.635, "CCSD(T)": 3.773, "ZBL": 4.068, "Kr–C": 5.316, "Molière": 7.24}, {"distance_Å": 1.8, "r²SCAN": 1.001, "LDA": 0.424, "PBE0": 1.407, "ωB97M-V": 1.983, "Hartree–Fock": 2.53, "MP2": 2.069, "CCSD(T)": 2.363, "ZBL": 2.363, "Kr–C": 3.073, "Molière": 4.104}, {"distance_Å": 2.0, "r²SCAN": -0.158, "LDA": -0.542, "PBE0": 0.226, "ωB97M-V": 0.881, "Hartree–Fock": 1.415, "MP2": 1.267, "CCSD(T)": 1.033, "ZBL": 1.419, "Kr–C": 1.808, "Molière": 2.356}, {"distance_Å": 2.2, "r²SCAN": -0.692, "LDA": -0.975, "PBE0": -0.289, "ωB97M-V": 0.407, "Hartree–Fock": 0.885, "MP2": 0.852, "CCSD(T)": 0.527, "ZBL": 0.878, "Kr–C": 1.079, "Molière": 1.366}], "closest_approach": {"about": "The turning point of a head-on collision with that energy in the centre-of-mass frame, by interpolating each method's energies.", "values": [{"energy_eV": 1, "distance_Å": {"r²SCAN": 1.8, "LDA": 1.711, "PBE0": 1.858, "ωB97M-V": 1.969, "Hartree–Fock": 2.144, "MP2": 2.114, "CCSD(T)": 2.009, "ZBL": 2.145, "Kr–C": 2.23, "Molière": 2.316}, "formulas'_errors_in_%_of_r²SCAN's_distance": {"ZBL": 19.1, "Kr–C": 23.9, "Molière": 28.6}, "of_the_methods_but_Hartree–Fock": {"spread_in_%_of_r²SCAN's_distance": 22.4, "against_ZBL": "all stop the atoms closer together"}}, {"energy_eV": 3, "distance_Å": {"r²SCAN": 1.554, "LDA": 1.485, "PBE0": 1.587, "ωB97M-V": 1.648, "Hartree–Fock": 1.733, "MP2": 1.668, "CCSD(T)": 1.705, "ZBL": 1.71, "Kr–C": 1.809, "Molière": 1.912}, "formulas'_errors_in_%_of_r²SCAN's_distance": {"ZBL": 10.0, "Kr–C": 16.4, "Molière": 23.0}, "of_the_methods_but_Hartree–Fock": {"spread_in_%_of_r²SCAN's_distance": 14.1, "against_ZBL": "all stop the atoms closer together"}}, {"energy_eV": 10, "distance_Å": {"r²SCAN": 1.197, "LDA": 1.166, "PBE0": 1.204, "ωB97M-V": 1.215, "Hartree–Fock": 1.281, "MP2": 1.233, "CCSD(T)": 1.234, "ZBL": 1.297, "Kr–C": 1.38, "Molière": 1.489}, "formulas'_errors_in_%_of_r²SCAN's_distance": {"ZBL": 8.3, "Kr–C": 15.3, "Molière": 24.3}, "of_the_methods_but_Hartree–Fock": {"spread_in_%_of_r²SCAN's_distance": 5.7, "against_ZBL": "all stop the atoms closer together"}}, {"energy_eV": 30, "distance_Å": {"r²SCAN": 0.944, "LDA": 0.932, "PBE0": 0.945, "ωB97M-V": 0.948, "Hartree–Fock": 0.967, "MP2": 0.95, "CCSD(T)": 0.954, "ZBL": 0.971, "Kr–C": 1.033, "Molière": 1.125}, "formulas'_errors_in_%_of_r²SCAN's_distance": {"ZBL": 2.8, "Kr–C": 9.4, "Molière": 19.2}, "of_the_methods_but_Hartree–Fock": {"spread_in_%_of_r²SCAN's_distance": 2.3, "against_ZBL": "all stop the atoms closer together"}}, {"energy_eV": 100, "distance_Å": {"r²SCAN": 0.69, "LDA": 0.684, "PBE0": 0.69, "ωB97M-V": 0.691, "Hartree–Fock": 0.698, "MP2": 0.692, "CCSD(T)": 0.693, "ZBL": 0.671, "Kr–C": 0.713, "Molière": 0.765}, "formulas'_errors_in_%_of_r²SCAN's_distance": {"ZBL": -2.7, "Kr–C": 3.4, "Molière": 10.9}, "of_the_methods_but_Hartree–Fock": {"spread_in_%_of_r²SCAN's_distance": 1.3, "against_ZBL": "all stop the atoms farther apart"}}, {"energy_eV": 300, "distance_Å": {"r²SCAN": 0.4597, "LDA": 0.4576, "PBE0": 0.4597, "ωB97M-V": 0.4602, "Hartree–Fock": 0.4625, "MP2": 0.46, "CCSD(T)": 0.4605, "ZBL": 0.4534, "Kr–C": 0.4791, "Molière": 0.4925}, "formulas'_errors_in_%_of_r²SCAN's_distance": {"ZBL": -1.4, "Kr–C": 4.2, "Molière": 7.1}, "of_the_methods_but_Hartree–Fock": {"spread_in_%_of_r²SCAN's_distance": 0.6, "against_ZBL": "all stop the atoms farther apart"}}, {"energy_eV": 1000, "distance_Å": {"r²SCAN": 0.2814, "LDA": 0.2809, "PBE0": 0.2814, "ωB97M-V": 0.2816, "Hartree–Fock": 0.2822, "MP2": 0.2815, "CCSD(T)": 0.2817, "ZBL": 0.2726, "Kr–C": 0.2832, "Molière": 0.2796}, "formulas'_errors_in_%_of_r²SCAN's_distance": {"ZBL": -3.1, "Kr–C": 0.6, "Molière": -0.7}, "of_the_methods_but_Hartree–Fock": {"spread_in_%_of_r²SCAN's_distance": 0.3, "against_ZBL": "all stop the atoms farther apart"}}, {"energy_eV": 3000, "distance_Å": {"r²SCAN": 0.1594, "LDA": 0.1592, "PBE0": 0.1594, "ωB97M-V": 0.1595, "Hartree–Fock": 0.1597, "MP2": 0.1595, "CCSD(T)": 0.1595, "ZBL": 0.1547, "Kr–C": 0.1587, "Molière": 0.1548}, "formulas'_errors_in_%_of_r²SCAN's_distance": {"ZBL": -3.0, "Kr–C": -0.5, "Molière": -2.9}, "of_the_methods_but_Hartree–Fock": {"spread_in_%_of_r²SCAN's_distance": 0.2, "against_ZBL": "all stop the atoms farther apart"}}]}, "momentum_transfer_cross_section": {"about": "The classical scattering integral of 1 − cos θ over the impact area, at that energy in the centre-of-mass frame, by our own quadrature. A calculated curve counts only where it's positive, so the pair's attraction is left out. The nuclear stopping is the energy that the moving atom loses to one at rest, integrated over the impact area, and so is that area times half its loss in a head-on collision. It's for the elements' mean masses, and leaves out electronic stopping.", "values": [{"energy_eV": 100, "area_Å²": {"r²SCAN": 1.85, "LDA": 1.82, "PBE0": 1.85, "ωB97M-V": 1.85, "ZBL": 1.81, "Kr–C": 2.05, "Molière": 2.41}, "formulas'_errors_in_%_of_r²SCAN's_area": {"ZBL": -2.2, "Kr–C": 10.7, "Molière": 30.2}, "nuclear_stopping": {"Be on Sc": {"energy_in_the_laboratory_eV": 120, "eV_Å²": {"r²SCAN": 61.9, "ZBL": 60.5}}, "Sc on Be": {"energy_in_the_laboratory_eV": 599, "eV_Å²": {"r²SCAN": 309.0, "ZBL": 302.0}}}}, {"energy_eV": 300, "area_Å²": {"r²SCAN": 0.915, "LDA": 0.904, "PBE0": 0.914, "ωB97M-V": 0.916, "ZBL": 0.87, "Kr–C": 0.979, "Molière": 1.08}, "formulas'_errors_in_%_of_r²SCAN's_area": {"ZBL": -4.9, "Kr–C": 7.0, "Molière": 18.5}, "nuclear_stopping": {"Be on Sc": {"energy_in_the_laboratory_eV": 360, "eV_Å²": {"r²SCAN": 91.7, "ZBL": 87.2}}, "Sc on Be": {"energy_in_the_laboratory_eV": 1797, "eV_Å²": {"r²SCAN": 457.0, "ZBL": 435.0}}}}, {"energy_eV": 1000, "area_Å²": {"r²SCAN": 0.357, "LDA": 0.355, "PBE0": 0.357, "ωB97M-V": 0.357, "ZBL": 0.34, "Kr–C": 0.374, "Molière": 0.379}, "formulas'_errors_in_%_of_r²SCAN's_area": {"ZBL": -4.6, "Kr–C": 4.9, "Molière": 6.1}, "nuclear_stopping": {"Be on Sc": {"energy_in_the_laboratory_eV": 1200, "eV_Å²": {"r²SCAN": 119.0, "ZBL": 114.0}}, "Sc on Be": {"energy_in_the_laboratory_eV": 5988, "eV_Å²": {"r²SCAN": 594.0, "ZBL": 567.0}}}}, {"energy_eV": 3000, "area_Å²": {"r²SCAN": 0.131, "LDA": 0.131, "PBE0": 0.131, "ωB97M-V": 0.131, "ZBL": 0.123, "Kr–C": 0.131, "Molière": 0.127}, "formulas'_errors_in_%_of_r²SCAN's_area": {"ZBL": -6.6, "Kr–C": -0.3, "Molière": -3.7}, "nuclear_stopping": {"Be on Sc": {"energy_in_the_laboratory_eV": 3601, "eV_Å²": {"r²SCAN": 132.0, "ZBL": 123.0}}, "Sc on Be": {"energy_in_the_laboratory_eV": 17965, "eV_Å²": {"r²SCAN": 657.0, "ZBL": 613.0}}}}]}, "electronic_states": {"about": "In r²SCAN. The screening is the energy as a share of the bare nuclei's repulsion. The spin is the excess of electrons with one spin over those with the other, or 2S. Where S² is well over S(S + 1), the determinant mixes several spin states, and its spin needn't be the true ground state's. Other methods' spins are given where their lowest configuration's differs. A dipole is positive if the second atom's end is. The next configuration's energy is over the lowest's, and is given only where one that was run lies within 1 eV. It has to differ in its numbers of σ, π, δ or φ electrons, or of doubly filled orbitals.", "values": [{"distance_Å": 0.07, "screening": 0.621, "electrons": "13 σ, 10 π, 2 δ", "spin": 5, "S²": 8.76, "highest_filled_level_eV": -3.82, "dipole_D": 1.81, "starts_tried": 15}, {"distance_Å": 0.1, "screening": 0.525, "electrons": "13 σ, 10 π, 2 δ", "spin": 5, "S²": 8.75, "highest_filled_level_eV": -3.49, "dipole_D": 1.99, "spin_in_other_methods": {"LDA": 1}, "next_configuration_eV": 0.59, "starts_tried": 17}, {"distance_Å": 0.125, "screening": 0.463, "electrons": "13 σ, 12 π", "spin": 1, "S²": 0.75, "highest_filled_level_eV": -3.77, "dipole_D": 1.28, "next_configuration_eV": 0.6, "starts_tried": 15}, {"distance_Å": 0.15, "screening": 0.412, "electrons": "13 σ, 12 π", "spin": 1, "S²": 0.75, "highest_filled_level_eV": -3.82, "dipole_D": 1.05, "starts_tried": 14}, {"distance_Å": 0.2, "screening": 0.333, "electrons": "13 σ, 12 π", "spin": 1, "S²": 0.75, "highest_filled_level_eV": -3.87, "dipole_D": 0.73, "starts_tried": 10}, {"distance_Å": 0.25, "screening": 0.267, "electrons": "13 σ, 12 π", "spin": 1, "S²": 0.75, "highest_filled_level_eV": -3.81, "dipole_D": 0.58, "starts_tried": 9}, {"distance_Å": 0.3, "screening": 0.214, "electrons": "13 σ, 12 π", "spin": 1, "S²": 0.75, "highest_filled_level_eV": -3.75, "dipole_D": 0.45, "starts_tried": 9}, {"distance_Å": 0.35, "screening": 0.173, "electrons": "13 σ, 12 π", "spin": 1, "S²": 0.75, "highest_filled_level_eV": -3.74, "dipole_D": 0.3, "starts_tried": 9}, {"distance_Å": 0.4, "screening": 0.141, "electrons": "13 σ, 12 π", "spin": 1, "S²": 0.75, "highest_filled_level_eV": -3.84, "dipole_D": 0.08, "starts_tried": 7}, {"distance_Å": 0.45, "screening": 0.118, "electrons": "13 σ, 12 π", "spin": 1, "S²": 0.75, "highest_filled_level_eV": -4.14, "dipole_D": -0.22, "starts_tried": 6}, {"distance_Å": 0.5, "screening": 0.1, "electrons": "13 σ, 12 π", "spin": 1, "S²": 0.75, "highest_filled_level_eV": -4.08, "dipole_D": -0.55, "starts_tried": 6}, {"distance_Å": 0.6, "screening": 0.0747, "electrons": "14 σ, 11 π", "spin": 1, "S²": 0.76, "highest_filled_level_eV": -4.9, "dipole_D": 2.73, "next_configuration_eV": 0.68, "starts_tried": 6}, {"distance_Å": 0.7, "screening": 0.0552, "electrons": "14 σ, 11 π", "spin": 1, "S²": 0.76, "highest_filled_level_eV": -4.43, "dipole_D": 3.3, "starts_tried": 8}, {"distance_Å": 0.8, "screening": 0.0394, "electrons": "14 σ, 11 π", "spin": 1, "S²": 0.76, "highest_filled_level_eV": -4.08, "dipole_D": 3.88, "starts_tried": 13}, {"distance_Å": 0.9, "screening": 0.0275, "electrons": "14 σ, 11 π", "spin": 1, "S²": 0.76, "highest_filled_level_eV": -3.99, "dipole_D": 4.37, "next_configuration_eV": 0.98, "starts_tried": 14}, {"distance_Å": 1.0, "screening": 0.0191, "electrons": "14 σ, 11 π", "spin": 1, "S²": 0.76, "highest_filled_level_eV": -4.02, "dipole_D": 4.71, "next_configuration_eV": 0.77, "starts_tried": 14}, {"distance_Å": 1.1, "screening": 0.0135, "electrons": "14 σ, 11 π", "spin": 1, "S²": 0.76, "highest_filled_level_eV": -4.08, "dipole_D": 4.88, "next_configuration_eV": 0.64, "starts_tried": 14}, {"distance_Å": 1.2, "screening": 0.00983, "electrons": "14 σ, 11 π", "spin": 1, "S²": 0.77, "highest_filled_level_eV": -4.13, "dipole_D": 4.85, "next_configuration_eV": 0.59, "starts_tried": 15}, {"distance_Å": 1.3, "screening": 0.00743, "electrons": "14 σ, 11 π", "spin": 1, "S²": 0.79, "highest_filled_level_eV": -4.13, "dipole_D": 4.64, "next_configuration_eV": 0.64, "starts_tried": 15}, {"distance_Å": 1.4, "screening": 0.00576, "electrons": "14 σ, 11 π", "spin": 1, "S²": 0.81, "highest_filled_level_eV": -3.99, "dipole_D": 4.31, "spin_in_other_methods": {"Hartree–Fock": 3}, "next_configuration_eV": 0.42, "starts_tried": 15}, {"distance_Å": 1.5, "screening": 0.00446, "electrons": "14 σ, 11 π", "spin": 1, "S²": 0.82, "highest_filled_level_eV": -3.69, "dipole_D": 4.1, "spin_in_other_methods": {"Hartree–Fock": 3}, "next_configuration_eV": 0.15, "starts_tried": 18}, {"distance_Å": 1.6, "screening": 0.00337, "electrons": "15 σ, 10 π", "spin": 3, "S²": 3.86, "highest_filled_level_eV": -3.48, "dipole_D": 3.54, "spin_in_other_methods": {"LDA": 1, "MP2": 1, "CCSD(T)": 1}, "next_configuration_eV": 0.02, "starts_tried": 21}, {"distance_Å": 1.8, "screening": 0.00149, "electrons": "15 σ, 10 π", "spin": 3, "S²": 3.81, "highest_filled_level_eV": -3.4, "dipole_D": 3.11, "next_configuration_eV": 0.25, "starts_tried": 18}, {"distance_Å": 2.0, "screening": -0.000261, "electrons": "15 σ, 10 π", "spin": 3, "S²": 3.79, "highest_filled_level_eV": -3.63, "dipole_D": 1.66, "spin_in_other_methods": {"Hartree–Fock": 1}, "next_configuration_eV": 0.53, "starts_tried": 21}, {"distance_Å": 2.2, "screening": -0.00126, "electrons": "15 σ, 10 π", "spin": 3, "S²": 3.79, "highest_filled_level_eV": -3.75, "dipole_D": 1.97, "spin_in_other_methods": {"Hartree–Fock": 1}, "next_configuration_eV": 0.32, "starts_tried": 21}]}, "convergence_with_the_basis": [{"distance_Å": 0.15, "r²SCAN_eV": {"double_zeta": 3331.7, "triple_zeta": 3326.0, "quadruple_zeta": 3325.5}, "triple_over_quadruple_in_%": 0.0}, {"distance_Å": 0.45, "r²SCAN_eV": {"double_zeta": 319.4, "triple_zeta": 316.7, "quadruple_zeta": 316.6}, "triple_over_quadruple_in_%": 0.0}, {"distance_Å": 0.9, "r²SCAN_eV": {"double_zeta": 37.76, "triple_zeta": 36.98, "quadruple_zeta": 36.93}, "triple_over_quadruple_in_%": 0.1}, {"distance_Å": 1.6, "r²SCAN_eV": {"double_zeta": 2.618, "triple_zeta": 2.549, "quadruple_zeta": 2.544}, "triple_over_quadruple_in_%": 0.2}], "against_VASP": {"about": "How close VASP's PAW files can come. These are other runs than those above: r²SCAN without spin and with Fermi smearing of 0.3 eV, for the pair and its atoms, so that both codes treat spin and occupations alike. The values are free energies. VASP had its PBE-made files, a cubic box of 11 Å and the stated cutoff. Its error is against PySCF with all electrons, and includes those of its frozen cores, its overlapping spheres, its cutoff and its box, and that of PySCF's basis. The box's reached 3.5% in tests with Cs, at 3 eV. VASP's error is given as a percentage only where the all-electron repulsion is over 3 eV. A null is a run that didn't converge or finish, as VASP's may not where its spheres overlap far.", "values": [{"distance_Å": 0.5, "all_electrons_eV": 242.3, "VASP_eV": {"Be and Sc at 400 eV": 73.02, "Be_sv and Sc_sv at 400 eV": 425.2, "Be_sv_GW and Sc_sv_GW at 900 eV": 315.7}, "error_in_%": {"Be and Sc at 400 eV": -69.9, "Be_sv and Sc_sv at 400 eV": 75.5, "Be_sv_GW and Sc_sv_GW at 900 eV": 30.3}}, {"distance_Å": 0.6, "all_electrons_eV": 150.6, "VASP_eV": {"Be and Sc at 400 eV": 49.68, "Be_sv and Sc_sv at 400 eV": 254.0, "Be_sv_GW and Sc_sv_GW at 900 eV": 178.5}, "error_in_%": {"Be and Sc at 400 eV": -67.0, "Be_sv and Sc_sv at 400 eV": 68.6, "Be_sv_GW and Sc_sv_GW at 900 eV": 18.5}}, {"distance_Å": 0.7, "all_electrons_eV": 95.51, "VASP_eV": {"Be and Sc at 400 eV": 34.9, "Be_sv and Sc_sv at 400 eV": 147.9, "Be_sv_GW and Sc_sv_GW at 900 eV": 102.7}, "error_in_%": {"Be and Sc at 400 eV": -63.5, "Be_sv and Sc_sv at 400 eV": 54.8, "Be_sv_GW and Sc_sv_GW at 900 eV": 7.5}}, {"distance_Å": 0.8, "all_electrons_eV": 59.69, "VASP_eV": {"Be and Sc at 400 eV": 25.21, "Be_sv and Sc_sv at 400 eV": 83.04, "Be_sv_GW and Sc_sv_GW at 900 eV": 61.33}, "error_in_%": {"Be and Sc at 400 eV": -57.8, "Be_sv and Sc_sv at 400 eV": 39.1, "Be_sv_GW and Sc_sv_GW at 900 eV": 2.7}}, {"distance_Å": 0.9, "all_electrons_eV": 36.99, "VASP_eV": {"Be and Sc at 400 eV": 18.62, "Be_sv and Sc_sv at 400 eV": 46.18, "Be_sv_GW and Sc_sv_GW at 900 eV": 37.58}, "error_in_%": {"Be and Sc at 400 eV": -49.7, "Be_sv and Sc_sv at 400 eV": 24.9, "Be_sv_GW and Sc_sv_GW at 900 eV": 1.6}}, {"distance_Å": 1.0, "all_electrons_eV": 23.1, "VASP_eV": {"Be and Sc at 400 eV": 14.0, "Be_sv and Sc_sv at 400 eV": 26.3, "Be_sv_GW and Sc_sv_GW at 900 eV": 23.42}, "error_in_%": {"Be and Sc at 400 eV": -39.4, "Be_sv and Sc_sv at 400 eV": 13.8, "Be_sv_GW and Sc_sv_GW at 900 eV": 1.4}}, {"distance_Å": 1.1, "all_electrons_eV": 14.78, "VASP_eV": {"Be and Sc at 400 eV": 10.68, "Be_sv and Sc_sv at 400 eV": 15.84, "Be_sv_GW and Sc_sv_GW at 900 eV": 14.98}, "error_in_%": {"Be and Sc at 400 eV": -27.8, "Be_sv and Sc_sv at 400 eV": 7.1, "Be_sv_GW and Sc_sv_GW at 900 eV": 1.3}}, {"distance_Å": 1.2, "all_electrons_eV": 9.827, "VASP_eV": {"Be and Sc at 400 eV": 8.232, "Be_sv and Sc_sv at 400 eV": 10.27, "Be_sv_GW and Sc_sv_GW at 900 eV": 9.962}, "error_in_%": {"Be and Sc at 400 eV": -16.2, "Be_sv and Sc_sv at 400 eV": 4.6, "Be_sv_GW and Sc_sv_GW at 900 eV": 1.4}}, {"distance_Å": 1.3, "all_electrons_eV": 6.832, "VASP_eV": {"Be and Sc at 400 eV": 6.362, "Be_sv and Sc_sv at 400 eV": 7.122, "Be_sv_GW and Sc_sv_GW at 900 eV": 6.922}, "error_in_%": {"Be and Sc at 400 eV": -6.9, "Be_sv and Sc_sv at 400 eV": 4.2, "Be_sv_GW and Sc_sv_GW at 900 eV": 1.3}}, {"distance_Å": 1.4, "all_electrons_eV": 4.91, "VASP_eV": {"Be and Sc at 400 eV": 4.848, "Be_sv and Sc_sv at 400 eV": 5.121, "Be_sv_GW and Sc_sv_GW at 900 eV": 4.962}, "error_in_%": {"Be and Sc at 400 eV": -1.3, "Be_sv and Sc_sv at 400 eV": 4.3, "Be_sv_GW and Sc_sv_GW at 900 eV": 1.1}}, {"distance_Å": 1.5, "all_electrons_eV": 3.527, "VASP_eV": {"Be and Sc at 400 eV": 3.557, "Be_sv and Sc_sv at 400 eV": 3.665, "Be_sv_GW and Sc_sv_GW at 900 eV": 3.561}, "error_in_%": {"Be and Sc at 400 eV": 0.8, "Be_sv and Sc_sv at 400 eV": 3.9, "Be_sv_GW and Sc_sv_GW at 900 eV": 1.0}}, {"distance_Å": 1.6, "all_electrons_eV": 2.453, "VASP_eV": {"Be and Sc at 400 eV": 2.475, "Be_sv and Sc_sv at 400 eV": 2.548, "Be_sv_GW and Sc_sv_GW at 900 eV": 2.479}}]}, "notes_on_the_results": {"doubts": ["CCSD(T) gave no result at 1.4 Å, as it or its Hartree–Fock run didn't converge, or its frozen orbitals had no gap above them in the smaller basis.", "At 1.3, 1.8, 2.2 Å a coupled-cluster amplitude is over 0.25, so one determinant describes the pair poorly, and MP2 and CCSD(T) are less sure there."]}, "run_times": ["a free atom's levels in PySCF, in r²SCAN and then Hartree–Fock, to choose its frozen core, 2 runs (1 atoms): 2 to 15 s each on 16 vCPUs (AMD EPYC).", "all-electron runs of a free atom in PySCF: a search of its configurations in r²SCAN, and then LDA, PBE0, ωB97M-V, Hartree–Fock, MP2 and CCSD(T), 2 runs (1 atoms): 8 to 141 s each on 16 vCPUs (AMD EPYC).", "all-electron runs of the pair at each distance in PySCF: a search of its configurations in r²SCAN, and then LDA, PBE0, ωB97M-V, Hartree–Fock, MP2 and CCSD(T) (2 atoms): 2,441 s on 16 vCPUs (AMD EPYC).", "a search of the pair's configurations, in all-electron Hartree–Fock in PySCF (2 atoms): 394 s on 16 vCPUs (AMD EPYC).", "all-electron runs of a free atom in PySCF, from each high-spin filling of its s and d orbitals: r²SCAN, LDA, PBE0, ωB97M-V, Hartree–Fock, MP2 and CCSD(T) (1 atoms): 102 s on 16 vCPUs (AMD EPYC).", "all-electron r²SCAN single points without spin in PySCF, of the pair and its atoms (2 atoms): 40 s on 16 vCPUs (Intel Xeon)."]}